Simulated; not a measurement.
{"formula": "Th2O(PO4)2", "space_group": "Cmce", "property": "large polarons", "method": {"name": "r²SCAN, by Fröhlich's model and Feynman's solution of it, from the band masses, the Born charges and the vibrations at Γ", "program": "dft", "known_error": "In our tests on six simple semiconductors and halides, the electrons' coupling lay within 20% of the value that follows from measurements in five (listed by Devreese, arXiv:cond-mat/0004497) and was half of it in CuCl (whose measured phonon we took from memory), and holes, edges of d or f bands and compounds of Pb, Bi or Po weren't tested."}, "notes": ["Spin–orbit coupling is left out. Where an edge is made of the levels of Th, other than s levels, it can change that carrier's mass severalfold, and the other values change with the mass.", "Masses are in electron masses, at the polar phonons' energy from each band edge, and α is the Fröhlich coupling. The model leaves out short-range forces, which can trap a carrier whatever its α.", "The remaining notes are on the crystal's structure and ground state.", "The gap in r²SCAN is typically 20 to 30% too narrow, by our tests."], "values": {"electron_frohlich_coupling": 5.63, "electron_polaron_binding_meV": null, "electron_polaron_mass_m_e": null, "hole_frohlich_coupling": 7.18, "hole_polaron_binding_meV": null, "hole_polaron_mass_m_e": null, "mean_longitudinal_polar_phonon_meV": 65}, "structure": {"cell": {"a": 7.219, "b": 9.266, "c": 12.915}, "sites": [["Th", "8f", 0, 0.2072, 0.0725], ["P", "8f", 0, 0.1104, 0.3595], ["O", "4a", 0, 0, 0], ["O", "8f", 0, 0.0519, 0.6236], ["O", "8f", 0, 0.1462, 0.2448], ["O", "16g", 0.167, 0.1822, 0.416]], "relaxed_in": "r²SCAN", "starting_structure": "a calculated one from the Materials Project"}, "ground_state": {"method": "r²SCAN", "program": "dft", "energy_above_hull_meV_per_atom": 9, "magnetic_order": "none"}, "notes_on_the_results": {"notes": ["ε∞ is 2.90 and ε₀ is 9.18, and 1/ε∞ − 1/ε₀, as a mean over directions, is 0.236. The longitudinal polar modes that screen most lie between 34 and 148 meV. One mean stands for them only roughly.", "Electrons, at Γ: the conductivity mass is 3.7, and α uses ⟨√m⟩² = 2.6. Summed over the polar modes, α is 5.63, and with a mean phonon of 66 meV the length √(ħ/2mω) is 4.7 Å. The polaron is bound by 413 meV, and its mass is 33. With the band's anisotropy, the coupling adds to the polaron's mass, to first order, as α = 7.23 would in a round band. By direction and band, the masses run from about 1.2 to 14 or more, so one mass stands for them only roughly. The polaron's binding and mass count as no value, since so strongly coupled a carrier may well trap itself and hop, which a large polaron's model doesn't describe. Many carriers would lie further from the edge than the band was followed, so the conductivity mass and the polaron's mass are rough.", "Holes, at Γ: the conductivity mass is 3.9, and α uses ⟨√m⟩² = 3.9. Summed over the polar modes, α is 7.18, and with a mean phonon of 64 meV the length √(ħ/2mω) is 3.9 Å. The polaron is bound by 537 meV, and its mass is 100. With the band's anisotropy, the coupling adds to the polaron's mass, to first order, as α = 9.19 would in a round band. By direction and band, the masses run from about 1.5 to 12 or more, so one mass stands for them only roughly. The polaron's binding and mass count as no value, since so strongly coupled a carrier may well trap itself and hop, which a large polaron's model doesn't describe. Many carriers would lie further from the edge than the band was followed, so the conductivity mass and the polaron's mass are rough.", "Each band within 0.12 eV of an edge is calculated out to 0.4 Å⁻¹ from it, and interpolated smoothly between the calculated directions. The conductivity mass is from the carriers' mean squared speed in those bands, by Boltzmann's weights. Their kT is set to two fifths of the phonons' energy, so that a parabolic band's current would be carried at that energy.", "For the coupling and the range of masses, a band is taken as a parabola in each direction, which understates α and the polaron's mass where it flattens further out. Where it doesn't reach the phonons' energy, the parabola is fitted where it comes nearest to that, and is rough. In the coupling, a split-off band counts by its Boltzmann factor at 300 K, or is left out if it's over 0.04 eV away and flat in some direction. A polaron's mass is the conductivity mass times the factor that Feynman's whole solution gives for the ellipsoid that best fits its band."]}, "run_times": {"this_property": ["r²SCAN DFPT Γ-point phonons, permittivity and Born charges with their ground state (26 atoms, 24 k-points, further k-points of its own for the field's response): 84 s on 16 vCPUs (Intel Xeon).", "r²SCAN single point with band energies (26 atoms, 24 k-points, bands at 56 k-points): 10 s on 16 vCPUs (AMD EPYC).", "Together these used 25 vCPU-minutes."]}}